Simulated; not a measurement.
{"formula": "Ba2YGaS5", "space_group": "P-1", "property": "vacancy", "of": {"defect": "Y vacancy", "charge": 0}, "method": {"name": "r²SCAN+rVV10 supercell, relaxed in a fixed cell", "program": "dft", "known_error": "In 25 pure metals the vacancy's energy was 0.3 eV from the measured one on average and up to 1.1 eV off, and five vacancies other than O's in compounds with a gap were 0.2 to 1.1 eV too low; no alloy or metallic compound was checked, and of magnetic compounds only two oxides, whose O vacancies were 0.3 and 0.9 eV too high."}, "notes": ["It is in a supercell of 72 atoms that repeats every 12.5 Å.", "In the compound the chemical potential of Y is at most its element's, and wherever it is lower, the vacancy costs less by as much.", "Only the neutral defect was calculated, though in a crystal with a gap a charged one may cost less.", "The remaining notes are on the crystal's structure and ground state.", "The gap in r²SCAN+rVV10 is typically 20 to 30% too narrow, by our tests."], "structure": {"cell": {"a": 7.045, "b": 8.379, "c": 9.061, "alpha": 103.61, "beta": 103.15, "gamma": 107.5}, "sites": [["Ba", "2i", 0.1306, 0.4755, 0.2878], ["Ba", "2i", 0.1659, 0.9916, 0.2967], ["Y", "2i", 0.4964, 0.2293, 0.9976], ["Ga", "2i", 0.3047, 0.3712, 0.6876], ["S", "2i", -0.0052, 0.2429, 0.4949], ["S", "2i", 0.209, 0.9119, 0.9469], ["S", "2i", 0.2153, 0.4079, 0.9239], ["S", "2i", 0.4819, 0.6478, 0.6893], ["S", "2i", 0.4876, 0.1892, 0.6866]], "relaxed_in": "r²SCAN+rVV10", "starting_structure": "a guess, made by putting other elements into another crystal's structure, and relaxing or resizing it with learned potentials"}, "values": {"formation_energy_with_its_atom_put_in_its_element_eV": 8.75, "the_same_with_no_atom_moved_eV": 10.59, "element_as": "hcp Y (space group P6_3/mmc, ferromagnetic in r²SCAN+rVV10, unlike the real metal; the moments lower that metal by about 40 meV per Y atom)", "change_of_net_moment_muB": 1.0}, "ground_state": {"method": "r²SCAN+rVV10", "program": "dft", "energy_above_hull_meV_per_atom": 0, "magnetic_order": "none"}, "notes_on_the_results": {"notes": ["Relaxing moves the nearest atoms: 6 S by between 1.33 Å inwards and 0.20 Å outwards. That counts only the distance from the site, and the whole move is up to 1.92 Å. The distances that shorten by 0.4 Å or more, to under 3.6 Å, are 1 S–S from 3.72 to 2.04 Å, 1 S–S from 3.94 to 3.15 Å and 1 S–S from 4.03 to 3.44 Å.", "The crystal's gap in r²SCAN+rVV10 is 2.39 eV, and the vacancy leaves 1.0 empty states in it, about 0.9 eV above the valence band. Its filled levels lie up to about 0.2 eV above the valence band.", "A learned potential (PET-OMat) gave DFT its first guess. It also pushed the atoms around this vacancy to look for other minima, and the lowest that it reached in that way led DFT to the form that counts. Such a search can miss a still lower one. Eight further starting structures for DFT had a new bond between two of the vacancy's anions, or one anion moved into the empty site. Those gave no clearly lower form. Also relaxed: the same site from its first guess, 0.27 eV higher (its largest move is S's 1.03 Å and its shortest new contact is S–S at 2.12 Å); the same site from a starting structure with an anion in the empty site, 0.59 eV higher (its largest move is S's 2.46 Å, its shortest new contact is S–S at 2.07 Å and its highest filled level lies about 0.3 eV above the valence band); the same site from a starting structure with an anion in the empty site, 0.81 eV higher (its largest move is S's 2.24 Å, its shortest new contact is S–S at 2.07 Å and its highest filled level lies about 0.5 eV above the valence band); the same site from a starting structure with bonded anions, 0.99 eV higher; the same site from a starting structure with bonded anions, 1.04 eV higher; the same site from a starting structure with bonded anions, 1.26 eV higher; the same site from a starting structure with an anion in the empty site, 1.34 eV higher."]}, "run_times": {"this_property": ["The learned potential PET-OMat, relaxations of a supercell with a vacancy (71 atoms, 1 defect position): 61 s on 16 vCPUs (AMD EPYC).", "r²SCAN+rVV10 relaxation in a fixed cell, 23 runs (4 k-points): from 17 s (72 atoms, 5 steps) to 3.5 min (71 atoms, 14 steps) on 16 vCPUs, summing to 39 min.", "r²SCAN+rVV10 single point, 25 runs: from 6 s (18 atoms, 48 k-points) to 2.7 min (71 atoms, 12 k-points, spin-polarised) on 16 vCPUs, summing to 21 min.", "r²SCAN+rVV10 single point (18 atoms, 16 k-points): 22 s on 4 vCPUs (Intel Xeon).", "Together these used 16 vCPU-hours.", "Its runs, timed or not, include those on the perfect crystal, but not any shared ones behind its element's energy."]}}